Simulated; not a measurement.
{"formula": "Tl4CeTe4", "space_group": "C2/m", "property": "orbital make-up of the electronic states", "method": {"name": "r²SCAN+rVV10, with Löwdin's projections of the states", "program": "our DFT code", "known_error": "In our tests on 61 crystals, our DFT code and VASP agreed within 0.05 eV on a centre and 1 point on a share nine times in ten, but another choice of orbitals often changes a share by 10 to 60% of itself, and typically moves a centre by 0.1 eV, or by 0.3 for an early metal's d and 0.7 for a metal's p."}, "notes": ["Our DFT code projects the states on free atoms' orbitals, made orthogonal by Löwdin's method, and our own script averages over energy, so counts and shares are approximate.", "A shell's centre is the mean energy of the middle 80% of its filled states, over all its element's atoms, and its marks are the means around their 10% and 90% points. Its count includes its share of the bonds, so a formally empty shell has one too.", "The shares of the highest filled and the lowest empty state are means over any states that are degenerate with them. Those within 0.3 eV can differ, since a flatter band nearby can outweigh that state.", "The rest of the states lies in shells that aren't named, such as most elements' outer s, or in no orbital, as between the atoms. Most metals' empty p shells aren't projected on, so their neighbours' counts and shares take in part of that weight.", "The d shell of Ce is wide enough to take in part of the neighbours' states, so its weight in the filled states can be too high.", "These states are calculated without spin–orbit coupling, which would split Ce 4f, Te 5p and Tl 6p.", "The remaining notes are on the crystal's structure and ground state.", "r²SCAN leaves the 4f electron of trivalent Ce at the Fermi level, which can make an insulator a metal. A partly filled 4f shell has several states in r²SCAN, and a calculation can end in one that is up to 0.1 eV per atom above the lowest.", "With spin–orbit coupling a gap in r²SCAN+rVV10 is usually too narrow, so it needn't be nearer the real one than the gap without."], "caution": "The crystal's structure or ground state is in some doubt; see the notes after the results.", "values": {"filled_shells": {"Tl 6s": {"electrons_per_atom": 1.8, "centre_eV": -4.85, "lower_mark_eV": -6.5, "upper_mark_eV": -1.1}, "Tl 6p": {"electrons_per_atom": 1.2, "centre_eV": null, "lower_mark_eV": null, "upper_mark_eV": -0.9}, "Ce 5d": {"electrons_per_atom": 2.1, "centre_eV": null, "lower_mark_eV": null, "upper_mark_eV": -0.9}, "Ce 4f": {"electrons_per_atom": 1.1, "centre_eV": -0.76, "lower_mark_eV": -1.6, "upper_mark_eV": -0.3}, "Te 5s": {"electrons_per_atom": 1.7, "centre_eV": -10.36, "lower_mark_eV": -11.4, "upper_mark_eV": -8.4}, "Te 5p": {"electrons_per_atom": 4.3, "centre_eV": -1.69, "lower_mark_eV": -4.1, "upper_mark_eV": -0.6}}, "shares_within_0.3_eV_of_the_valence_band_top_percent": {"Te 5p": 54, "Tl 6s": 18, "Ce 4f": 17, "Tl 6p": 7, "Ce 5d": 3, "the rest": 1}, "shares_within_0.3_eV_of_the_conduction_band_bottom_percent": {"Ce 4f": 96, "Te 5p": 2, "Tl 6p": 1, "Ce 5d": 1}, "shares_of_the_highest_filled_state_percent": {"Te 5p": 59, "Tl 6s": 22, "Ce 4f": 7, "Tl 6p": 5, "Ce 5d": 5, "Te 5s": 1, "the rest": 2}, "shares_of_the_lowest_empty_state_percent": {"Ce 4f": 98, "Tl 6p": 1}}, "structure": {"cell": {"a": 14.636, "b": 4.586, "c": 10.932, "beta": 119.53}, "sites": [["Tl", "4i", 0.1862, 0, 0.7519], ["Tl", "4i", 0.4251, 0, 0.5962], ["Ce", "2a", 0, 0, 0], ["Te", "4i", 0.1746, 0, 0.3059], ["Te", "4i", 0.387, 0, 0.064]], "relaxed_in": "r²SCAN+rVV10", "starting_structure": "a calculated one from the Alexandria database"}, "ground_state": {"method": "r²SCAN+rVV10", "program": "our DFT code", "energy_above_hull_meV_per_atom": 47, "magnetic_order": "none"}, "notes_on_the_results": {"notes": ["Part of Tl 6p lies far down, among the s bands, which pull its lower mark down to −10.4 eV, and can pull its centre too, which comes out at −3.30 eV, so neither is given as a value.", "Part of Ce 5d lies far down, among the s bands, which pull its lower mark down to −9.3 eV, and can pull its centre too, which comes out at −2.61 eV, so neither is given as a value.", "Energies are from the valence-band top, and states are counted down to −12 eV, or −17 for Tl 6s, Tl 6p, Ce 5d, Te 5s and Te 5p. A shell may have gaps between its marks, so its centre is a mean and needn't be a level. Weight in a distant band can pull a mark far out, and the centre too.", "The remaining notes are on the crystal's structure and ground state.", "In r²SCAN+rVV10, a gap as narrow as this crystal's is often half the real one, or less.", "Its Ce comes out tetravalent, with no moment, which is doubtful in a compound without N, O, F or Cl: in our tests Ce was trivalent in all 30 such compounds that had a gap and a measured structure, though most of their formulas ask for that. So the real crystal, if it exists, may have moments on Ce, and then a narrower gap or none, whatever the method's usual error."]}, "run_times": {"this_property": ["Our DFT code, r²SCAN+rVV10 single point with density of states (9 atoms, 7×7×7 k-mesh, 13×13×13 k-mesh for the density of states): 1.9 min on 16 vCPUs (AMD EPYC)."]}}